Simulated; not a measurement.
{"material": "amorphous C₃₅H₃₄Si₃₁ at 1.958 g/cm³", "nominal_atomic_percent": {"C": 35.0, "H": 34.0, "Si": 31.0}, "how_its_cells_were_made": "Learned potentials (NEPs) cooled 6 melts of about 130 atoms (starting temperature 3400 to 3800 K) at 7.4 to 33 K/ps, at the stated density. Of several coolings of each, the amorphous one of lowest energy was annealed by the learned potential PET-MAD. The amorphous ones were 3 from the NEP fitted to PBEsol. VASP, in r²SCAN+rVV10 without spin, then relaxed each glass's atoms at 0 K. Springs hindered gas molecules from forming while it was hot. The density is an input. So fast a quench leaves far more dangling bonds than a real film has, and the composition may really crystallise or unmix.", "cell": "Number 1 of 3. One cell's values scatter about the glass's.", "atoms_in_the_cell": {"C": 46, "H": 44, "Si": 40}, "structure": {"method": "A learned potential's quench, last relaxed in r²SCAN+rVV10 by our DFT code.", "cubic_cell_side_angstrom": 11.342, "positions_angstrom": {"C": [[10.84, 7.17, 8.63], [3.85, 1.06, 2.79], [3.34, 3.64, 4.22], [9.12, 3.08, 8.59], [8.72, 2.63, 11.22], [8.5, 0.19, 9.67], [0.0, 10.09, 9.93], [2.45, 0.8, 5.69], [10.07, 10.23, 7.37], [8.1, 5.51, 10.4], [8.73, 8.5, 9.56], [7.96, 4.5, 2.15], [4.89, 0.9, 7.89], [8.24, 9.87, 4.99], [1.4, 3.07, 1.86], [0.01, 1.43, 10.47], [6.77, 9.86, 7.67], [7.89, 6.81, 4.12], [3.1, 1.46, 11.18], [1.16, 0.12, 2.12], [6.3, 2.49, 9.84], [11.3, 10.59, 4.78], [10.49, 7.69, 5.57], [6.63, 0.57, 0.99], [9.01, 0.98, 3.33], [0.16, 4.91, 6.57], [3.91, 9.35, 7.42], [5.3, 11.09, 5.16], [4.88, 3.21, 1.37], [8.68, 7.46, 1.3], [11.03, 4.44, 10.77], [6.57, 3.72, 7.15], [8.73, 5.89, 7.44], [10.74, 5.26, 3.66], [2.77, 9.71, 4.0], [6.65, 9.3, 10.95], [6.82, 9.67, 2.55], [0.13, 8.42, 2.82], [3.93, 10.04, 0.84], [8.98, 3.72, 5.28], [0.51, 2.39, 4.77], [9.9, 1.91, 2.59], [7.91, 1.07, 6.81], [10.8, 0.36, 7.53], [10.41, 4.66, 0.82], [9.3, 10.35, 0.87]], "H": [[6.83, 2.27, 4.75], [4.71, 0.66, 8.94], [0.79, 4.33, 10.81], [6.37, 2.01, 3.25], [4.06, 8.43, 6.86], [7.13, 6.03, 10.41], [5.86, 5.61, 0.8], [4.37, 3.64, 4.57], [0.18, 4.28, 7.47], [10.07, 9.88, 1.51], [3.34, 9.07, 3.33], [2.9, 0.53, 6.64], [1.13, 9.16, 6.8], [2.34, 3.32, 6.74], [0.4, 8.1, 1.81], [2.99, 0.82, 10.3], [5.48, 5.16, 3.14], [0.38, 11.19, 1.39], [5.77, 0.74, 5.14], [1.19, 5.24, 6.39], [1.46, 6.71, 4.57], [6.95, 6.54, 4.62], [6.65, 8.79, 7.5], [10.89, 5.3, 10.12], [6.03, 7.21, 2.13], [6.16, 8.36, 10.66], [0.64, 9.66, 10.71], [3.61, 9.12, 1.34], [7.89, 6.32, 6.9], [2.99, 4.68, 4.25], [3.92, 3.91, 10.17], [2.03, 0.41, 8.69], [9.59, 7.74, 1.86], [6.03, 4.45, 7.76], [1.42, 5.82, 1.86], [2.71, 9.16, 4.94], [0.47, 6.91, 9.07], [8.04, 8.0, 6.59], [6.2, 3.82, 6.13], [4.03, 1.48, 7.55], [2.88, 9.67, 7.25], [3.75, 9.87, 11.11], [5.88, 8.56, 4.84], [4.01, 9.11, 8.48]], "Si": [[10.05, 11.23, 10.77], [8.46, 4.1, 7.11], [6.06, 4.61, 1.89], [10.35, 8.99, 8.85], [8.79, 5.65, 0.83], [11.15, 9.32, 6.13], [2.27, 2.64, 5.41], [6.38, 2.03, 7.92], [8.02, 11.14, 2.04], [10.48, 6.43, 6.96], [8.78, 5.09, 3.78], [0.09, 7.05, 4.06], [8.23, 1.98, 5.11], [7.5, 9.9, 9.37], [4.59, 2.79, 10.9], [8.44, 8.8, 0.06], [7.47, 1.33, 10.82], [9.15, 1.26, 8.14], [0.36, 4.78, 2.09], [7.84, 3.67, 9.97], [3.59, 0.0, 4.38], [8.23, 10.55, 6.72], [1.38, 2.04, 0.27], [7.33, 7.78, 2.55], [8.69, 8.05, 5.28], [5.83, 10.18, 0.99], [9.21, 3.21, 1.51], [3.28, 2.89, 2.51], [10.84, 3.97, 5.07], [9.0, 6.67, 9.14], [6.45, 9.85, 4.35], [0.59, 0.27, 9.04], [9.59, 10.81, 4.2], [5.19, 10.64, 7.01], [10.21, 2.9, 10.13], [5.54, 1.62, 2.12], [0.52, 0.74, 5.77], [0.38, 1.82, 2.9], [1.01, 9.93, 3.35], [2.99, 0.22, 1.4]]}}, "density": {"method": "It's an input.", "g_per_cm3": 1.96}, "pressure": {"method": "The static pressure at that density, in r²SCAN+rVV10 by our DFT code.", "known_error": "It was within 1.5 GPa of VASP's in 19 films. It depends on the quench, and isn't a prediction of a deposited film's stress.", "gpa": -2.4}, "thermal_conductivity": {"method": "Calculated by the harmonic theory of Allen and Feldman, in r²SCAN+rVV10 without spin, by our plane-wave PAW DFT code. That relaxed the cell's atoms again at its volume, to 0.003 eV/Å, and found its force constants by perturbation theory, at 500 eV and the k-point (¼, ¼, ¼). They were interpolated to 4×4×4 wavevectors, with the long-ranged forces of the Born charges. A mode's diffusivity sums its couplings to the others by the heat flux, and we gave that sum's delta function a Gaussian's standard deviation of 1.8 meV, which is four spacings of the lower half of the modes. The modes have Bose–Einstein statistics, and the structure is frozen at every temperature. Anharmonicity, the long free paths of sound waves, any electrons' heat and a film's interfaces are left out.", "known_error": "It failed its check, and can read far too low. For 17 films of silicon nitride, silicon and carbon at room temperature, it gave a median 0.7 of the measured value, and 0.4 to 1.0 for eight in ten. It told them apart no better than one constant does. Hydrogenated silicon came out at a third of the measured value, and a bulk diamond-like carbon at under a tenth. Three carbon films read 0.8 to 1.5 at room temperature, and 0.4 to 0.9 at 100 K.", "cautions": ["Some of these results are doubtful; see the notes after them."], "at_300_k_w_per_m_k": 0.726, "along_x_y_and_z_at_300_k_w_per_m_k": [0.593, 0.821, 0.763], "by_temperature_w_per_m_k": {"100 K": 0.311, "150 K": 0.465, "200 K": 0.578, "250 K": 0.662, "300 K": 0.726, "400 K": 0.812, "500 K": 0.863, "600 K": 0.895}, "notes_on_the_results": {"cautions": ["In this cell, halving or doubling the Gaussian changes the value at 100 K by 14%."]}}, "dielectric_response": {"method": "Perturbation theory in r²SCAN+rVV10 by our DFT code, on a shifted 2×2×2 mesh, with the ions' part from the harmonic modes at Γ. One soft mode can dominate that part in a cell.", "known_error": "These weren't checked against measurements, and defect levels in a quenched cell's gap can inflate them. In 16 cells the electronic constant was a median 7% above that of a method in VASP, and the static one 11%.", "electronic_dielectric_constant": 4.71, "static_dielectric_constant": 7.07, "mean_born_charges_e": {"C": -1.88, "H": -0.12, "Si": 2.29}}, "notes_on_the_results": {"remarks": ["3 of the 6 melts ended with crystallites or stacked layers, and are left out."]}, "run_times": ["r²SCAN+rVV10 relaxation, perturbation theory with a field and Allen–Feldman sums in our DFT code (130 atoms): 1,004 s on 16 vCPUs (AMD EPYC)."]}